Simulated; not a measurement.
{"formula": "FeMo2O8(O2)", "space_group": "P-1", "property": "magnetic ground state among collinear orders", "method": {"name": "r²SCAN+rVV10", "program": "dft", "known_error": "On insulators without a U in our tests, it told rightly whether a magnet has a net moment or is an antiferromagnet in 124 of 135, missed measured ordered moments by 0.4 μB on average, and gave an order to 9 of 22 that really have none. Its competing phases and elements may have used any of our builds. Put on one zero, their energies agreed within 0.13 meV per atom in nine of ten, but about one magnetic run in fifty ended in another state."}, "notes": ["The moments are spins alone, and a site's is that within a sphere whose radius is about 0.4 of its atom's shortest bond.", "A label such as O2 counts that element's sites, in the structure's order.", "Without a U, the gap in r²SCAN+rVV10 of a compound with moments on an open d shell can be several times too narrow."], "caution": "Some of these results are doubtful; see the notes after them.", "values": {"magnetic_order": "antiferromagnetic", "kind_of_order_is_decided_in_this_method": true, "net_moment_μB_per_formula_unit": 0.0, "site_moments_μB": {"Fe": [3.7, -3.7], "O2": [0.48, -0.48], "O3": [0.16, -0.16], "O4": [0.04, -0.04], "O5": [0.4, -0.4], "O6": [0.12, -0.12], "O9": [0.56, -0.56], "O8": [0.53, -0.53]}, "list_of_orders": [{"order": "the ground state's order (spins opposed in all of the Fe–Fe pairs at 3.12 Å, all at 4.92 Å, all at 5.28 Å and all at 7.03 Å)", "energy_meV_per_magnetic_atom": -74}, {"order": "spins opposed in all of the Fe–Fe pairs at 3.12 Å, none at 4.92 Å, all at 5.28 Å and all at 7.03 Å", "energy_meV_per_magnetic_atom": -67}, {"order": "spins opposed in none of the Fe–Fe pairs at 3.12 Å, none at 4.92 Å, all at 5.28 Å and all at 7.03 Å", "energy_meV_per_magnetic_atom": -63}, {"order": "the same order of the metal spins, with other directions of the spins on O (a net 0.0 μB per formula unit)", "energy_meV_per_magnetic_atom": -35}, {"order": "parallel spins on Fe with O9 and O8 opposed", "energy_meV_per_magnetic_atom": 0}]}, "structure": {"cell": {"a": 7.249, "b": 7.524, "c": 6.749, "alpha": 71.61, "beta": 87.97, "gamma": 85.72}, "sites": [["Fe", "2i", 0.0461, 0.1561, 0.0941], ["Mo", "2i", 0.0789, 0.2678, 0.546], ["Mo", "2i", 0.2774, 0.533, 0.7879], ["O", "2i", 0.0225, 0.1064, 0.8146], ["O", "2i", 0.0119, 0.4974, 0.3144], ["O", "2i", 0.1769, 0.7056, 0.9061], ["O", "2i", 0.1298, 0.1263, 0.3866], ["O", "2i", 0.1937, 0.6909, 0.5117], ["O", "2i", 0.2371, 0.3146, 0.9922], ["O", "2i", 0.2893, 0.3392, 0.6043], ["O", "2i", 0.3857, 0.922, 1.1881], ["O", "2i", 0.4932, 0.9895, 0.7811], ["O", "2i", 0.5064, 0.5573, 0.7714]], "relaxed_in": "r²SCAN+rVV10", "starting_structure": "a calculated one from the Alexandria database"}, "ground_state": {"method": "r²SCAN+rVV10", "program": "dft", "energy_above_hull_meV_per_atom": 154}, "notes_on_the_results": {"notes": ["By their coarse meshes of k-points, the list's energies can be several meV off.", "The crystal's relaxation moved far from the starting structure.", "Spins are opposed in all of the Fe–Fe pairs at 3.12 Å. The spins form alternating (011) layers, 2.9 Å apart.", "This is the lowest state found from 96 collinear starts. The list's distances and energies, per Fe, are from rougher runs with fewer k-points, on one structure close to the final one. With the two compared states relaxed and with the full k-points, this state lies 32 meV per Fe below the state whose large Fe spins are parallel. Spins are opposed in all of the contacts between its O₂ radicals and their nearest Fe atoms, at 2.89 Å. In the list, each spin on O was started as it lies to its nearest metal spin in this state, unless it has other directions. The list leaves out further states."]}}